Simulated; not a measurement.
{"material": "Bi on α-Ga₂O₃(0001)", "family": "contacts to zinc oxide and gallium oxide", "design": {"semiconductor": "alpha-Ga2O3", "face": "(0001)", "contact": "Bi"}, "name": "Bi on α-Ga₂O₃(0001)", "semiconductor": "alpha-Ga2O3", "semiconductor_face": "(0001)", "contact": "Bi", "contact_structure": "arsenic type", "contact_space_group": "R-3m", "spin": "none, so any magnetic order is left out", "terminating_element": null, "segregated_element": null, "method": "Periodic cells of alternating semiconductor and contact, each with two interfaces and its own orientation of the contact, which takes the strain. The learned potential PET-MAD chose each cell's endings and arrangement. Our DFT code then relaxed all but the semiconductor's middle in r²SCAN (PAW, 480 eV). A barrier joins r²SCAN's Fermi level to the bulk's HSE06 band edges through the electrostatic potential in that middle, with spin–orbit coupling in the valence edge. It and the interface energy are means of the cell's two interfaces. The interface energy is against the bulk semiconductor and the strained contact, whose strain energy is the learned potential's, at the chemical potentials given, and against the pure element for any added atoms. A relaxation has settled once its forces are under 0.12 eV/Å and the next step promises under 0.03 eV, or once they are under 0.35 eV/Å and two steps have gained under 0.03 eV.", "check_against_measurements": {"summary": "This method failed its comparison with measurements on such contacts. Against published electron barriers of 28 contacts on ZnO and β-Ga₂O₃, it was 0.57 eV off (root mean square), and 0.28 eV too low on average. The difference between two contacts was 0.75 eV off, which is worse than the 0.25 eV of predicting none, as it makes barriers vary with the metal far more than measured ones do. Compounds and interface energies are unchecked. That comparison came before the search was made to favour stoichiometric faces, and a rerun of most of its cases was still worse than predicting none. The calculated gaps of ZnO and β-Ga₂O₃ are only 2.50 and 4.19 eV, against a measured 3.35 (as quoted in Allen's thesis, University of Canterbury, 2008) and 4.88 (as quoted by Mock et al., Physical Review B 96, 245205, 2017), so hole barriers are probably too low. So these values are this method's, and aren't known to be a real contact's.", "properties": {}}, "notes": ["a negative interface energy may mean that the two crystals gain by reacting, or may come from a free chemical potential's being put in the middle of its range. The barrier is that of the arrangements found, and another search could give a different one", "every interface is clean and at 0 K; the search lets the outer 3 to 4 Å of each crystal mix, which for a reactive metal can take up most or all of the contact, as that may be only 11 Å thick", "the search is short and can miss the lowest arrangement, and the barriers have no image lowering or band bending", "the k-mesh is shifted to leave out the zone's centre, so states at a band's very edge aren't sampled; a negative barrier means that the Fermi level lies in the band, and its size is rough", "VASP supplied the band edges' small steps from the k-mesh to the true extrema, and the spin–orbit shift"], "caution": "Some of these results are doubtful; see the notes after them.", "electron_barrier_eV": 2.66, "hole_barrier_eV": 1.96, "hse06_band_gap_eV": 4.62, "interface_energy_J_per_m2": 0.14, "values_are": "means over the cells", "cells_without_a_result": 0, "barrier_standard_error_eV": 0.21, "barrier_standard_error_is": "from these cells' scatter", "chemical_potentials_against_the_elements_eV": {"Ga": -2.59, "O": -1.72, "Bi": 0.0}, "cells": [{"contact_face": "(0001)", "contact_strains_percent": [-4.7, -4.7], "area_angstrom2": 64.5, "formula": "Bi30Ga60O99", "electron_barrier_eV": 2.45, "hole_barrier_eV": 2.18, "interface_energy_J_per_m2": -0.01, "k_mesh": [4, 4, 1], "largest_force_eV_per_angstrom": 0.109, "relaxation_settled": true, "thickest_mixed_layer_angstrom": 0.0, "contact_atoms": 30, "contact_atoms_over_3.6_angstrom_from_the_semiconductors": 24, "structure_from_the_learned_potential": {"lattice_angstrom": [[0.0, 8.633, 0.0], [-7.476, -4.317, 0.0], [-0.638, -3.263, 43.109]], "species": ["Bi", "Bi", "Bi", "Bi", "Bi", "Bi", "Bi", "O", "O", "O", "O", "O", "O", "O", "O", "O", "Ga", "Ga", "Ga", "Ga", "Ga", "Ga", "O", "O", "O", "O", "O", "O", "O", "O", "O", "Ga", "Ga", "Ga", "Ga", "Ga", "Ga", "O", "O", "O", "O", "O", "O", "O", "O", "O", "Ga", "Ga", "Ga", "Ga", "Ga", "Ga", "O", "O", "O", "O", "O", "O", "O", "O", "O", "Ga", "Ga", "Ga", "Ga", "Ga", "Ga", "O", "O", "O", "O", "O", "O", "O", "O", "O", "Ga", "Ga", "Ga", "Ga", "Ga", "Ga", "O", "O", "O", "O", "O", "O", "O", "O", "O", "Ga", "Ga", "Ga", "Ga", "Ga", "Ga", "O", "O", "O", "O", "O", "O", "O", "O", "O", "Ga", "Ga", "Ga", "Ga", "Ga", "Ga", "O", "O", "O", "O", "O", "O", "O", "O", "O", "Ga", "Ga", "Ga", "Ga", "Ga", "Ga", "O", "O", "O", "O", "O", "O", "O", "O", "O", "Ga", "Ga", "Ga", "Ga", "Ga", "Ga", "O", "O", "O", "O", "O", "O", "O", "O", "O", "Ga", "Ga", "Ga", "Ga", "Ga", "Ga", "O", "O", "O", "O", "O", "O", "O", "O", "O", "Bi", "Bi", "Bi", "Bi", "Bi", "Bi", "Bi", "Bi", "Bi", "Bi", "Bi", "Bi", "Bi", "Bi", "Bi", "Bi", "Bi", "Bi", "Bi", "Bi", "Bi", "Bi", "Bi"], "cartesian_positions_angstrom": [[-4.339, -3.259, -16.136], [-0.649, 3.242, -16.136], [-0.621, -1.075, -16.155], [-4.362, 1.075, -16.137], [-4.983, -0.001, -12.251], [-2.49, 4.318, -12.264], [-7.476, -4.322, -12.247], [-4.135, 1.574, -11.217], [-1.644, 5.886, -11.216], [-6.537, 2.792, -11.209], [-1.784, -0.056, -11.207], [-1.551, 2.793, -11.225], [-6.77, -0.053, -11.212], [-6.627, -2.744, -11.213], [-4.279, 4.262, -11.224], [-4.041, -1.521, -11.21], [-2.491, 1.44, -10.276], [-0.002, 5.752, -10.272], [-4.981, -2.881, -10.277], [-4.984, 2.876, -9.956], [-2.492, 7.192, -9.952], [-7.475, -1.44, -9.957], [-5.941, 1.458, -8.964], [-3.239, 0.101, -8.961], [-0.956, 1.458, -8.968], [-3.277, 2.757, -8.967], [-0.786, 7.072, -8.962], [-5.733, 4.415, -8.966], [-0.748, 4.413, -8.964], [-3.448, 5.772, -8.966], [-5.768, -1.562, -8.963], [-7.476, -4.318, -8.158], [-4.984, -0.001, -8.158], [-2.491, 4.315, -8.158], [-2.492, 1.438, -7.524], [-7.476, 1.439, -7.523], [-4.984, 5.755, -7.524], [-1.508, 0.003, -6.718], [-1.74, 3.006, -6.718], [-4.0, 4.319, -6.718], [-4.231, -1.31, -6.717], [-6.494, 0.002, -6.716], [-4.225, 1.306, -6.716], [-6.723, 3.007, -6.718], [-1.733, 5.622, -6.716], [-6.718, -3.012, -6.717], [-0.0, 2.876, -5.907], [-2.491, -1.439, -5.906], [-4.983, 2.878, -5.906], [-4.984, 0.0, -5.305], [-7.476, -4.317, -5.306], [-2.492, 4.317, -5.305], [-3.248, -0.13, -4.478], [-0.755, 1.568, -4.477], [-3.471, 2.878, -4.478], [-5.74, 4.187, -4.478], [-3.248, 5.886, -4.478], [-5.964, -1.439, -4.479], [-0.755, 4.186, -4.478], [-5.74, 1.569, -4.477], [-0.98, 7.194, -4.478], [-2.492, 1.439, -3.657], [-4.984, -2.878, -3.657], [0.0, 5.755, -3.657], [0.0, 2.878, -3.064], [-2.492, -1.439, -3.064], [-4.984, 2.878, -3.064], [-6.72, 0.128, -2.24], [-1.736, 2.75, -2.24], [-6.498, -2.878, -2.24], [-1.736, 0.128, -2.24], [-4.228, -1.567, -2.24], [-1.513, 5.755, -2.24], [-4.228, 4.445, -2.24], [-6.72, 2.75, -2.24], [-4.005, 1.439, -2.24], [-4.984, 0.0, -1.417], [-7.476, -4.316, -1.417], [-2.492, 4.316, -1.417], [-2.492, 1.439, -0.823], [-4.984, 5.755, -0.823], [-7.476, 1.439, -0.823], [-0.757, 1.311, 0.0], [-5.741, -1.311, 0.0], [-0.979, 4.316, 0.0], [-3.249, 5.627, 0.0], [-0.757, 7.322, 0.0], [-3.471, 0.0, 0.0], [-5.741, 1.311, 0.0], [-3.249, 3.006, 0.0], [-5.963, 4.316, 0.0], [0.0, 2.878, 0.823], [-2.492, -1.439, 0.823], [-4.984, 2.878, 0.823], [-4.984, 0.0, 1.417], [-7.476, -4.316, 1.417], [-2.492, 4.316, 1.417], [-4.228, 1.567, 2.24], [-6.72, -0.128, 2.24], [-4.005, -1.439, 2.24], [-6.72, -2.75, 2.24], [-1.736, -0.128, 2.24], [-6.498, 2.878, 2.24], [-1.736, 5.884, 2.24], [-4.228, 4.188, 2.24], [-1.513, 2.878, 2.24], [-2.492, 1.439, 3.064], [-4.984, -2.878, 3.064], [0.0, 5.755, 3.064], [0.0, 2.878, 3.657], [-2.492, -1.439, 3.657], [-4.984, 2.878, 3.657], [-5.741, -1.569, 4.479], [-3.247, 0.13, 4.48], [-5.964, 1.439, 4.479], [-0.756, 7.064, 4.479], [-5.74, 4.446, 4.479], [-0.979, 1.438, 4.478], [-3.249, 2.747, 4.48], [-0.756, 4.446, 4.479], [-3.472, 5.756, 4.478], [-4.984, -0.0, 5.305], [-7.476, -4.317, 5.305], [-2.493, 4.316, 5.305], [-2.492, 1.439, 5.906], [-4.985, -2.878, 5.906], [0.0, 5.756, 5.907], [-1.734, 3.012, 6.717], [-6.717, 3.011, 6.718], [-1.509, -0.004, 6.718], [-4.227, -1.305, 6.717], [-1.74, 5.626, 6.718], [-4.002, 4.314, 6.718], [-6.725, -3.007, 6.719], [-4.232, 1.309, 6.718], [-6.493, -0.003, 6.719], [-0.001, 2.879, 7.525], [-2.493, 7.195, 7.524], [-4.983, 2.878, 7.525], [0.0, 8.634, 8.158], [-2.492, 4.319, 8.158], [-4.985, 0.001, 8.159], [-5.734, 4.219, 8.968], [-0.749, 4.218, 8.964], [-0.784, 1.56, 8.966], [-0.956, 7.174, 8.966], [-5.942, -1.459, 8.967], [-5.772, 1.561, 8.967], [-3.278, 5.878, 8.964], [-3.24, -0.098, 8.963], [-3.451, 2.86, 8.964], [-4.986, -2.876, 9.954], [-0.001, 5.757, 9.956], [-2.492, 1.441, 9.95], [-7.476, -1.44, 10.278], [-4.988, 2.88, 10.277], [-2.49, -1.436, 10.274], [-1.648, 2.743, 11.209], [-1.554, 5.839, 11.213], [-4.043, 1.522, 11.208], [-6.771, 0.056, 11.212], [-4.279, 4.373, 11.215], [-6.537, -2.794, 11.225], [-4.138, -1.571, 11.208], [-6.63, 2.744, 11.223], [-1.782, 0.056, 11.213], [-2.492, 4.316, 12.247], [-4.979, 0.003, 12.245], [-7.479, 4.318, 12.263], [-3.75, -0.037, 16.13], [-7.487, -2.214, 16.125], [-7.481, 2.155, 16.127], [-3.734, 4.286, 16.132], [-6.254, -0.032, 17.826], [-2.498, 2.118, 17.844], [-6.222, 4.288, 17.854], [-2.492, 6.446, 17.846], [-1.246, -0.027, 20.688], [-4.983, -2.18, 20.688], [-1.245, 4.292, 20.692], [-4.986, 2.131, 20.691], [-7.474, -2.186, 22.401], [-3.738, -0.024, 22.402], [-7.477, 2.134, 22.404], [-3.74, 4.292, 22.398], [-2.515, 6.452, 25.246], [-6.253, 4.273, 25.277], [-2.504, 2.132, 25.237], [-6.237, -0.033, 25.246]]}, "structure_relaxed_in_r2scan": {"lattice_angstrom": [[0.0, 8.633, 0.0], [-7.476, -4.317, 0.0], [-0.589, -3.193, 43.207]], "species": ["Bi", "Bi", "Bi", "Bi", "Bi", "Bi", "Bi", "O", "O", "O", "O", "O", "O", "O", "O", "O", "Ga", "Ga", "Ga", "Ga", "Ga", "Ga", "O", "O", "O", "O", "O", "O", "O", "O", "O", "Ga", "Ga", "Ga", "Ga", "Ga", "Ga", "O", "O", "O", "O", "O", "O", "O", "O", "O", "Ga", "Ga", "Ga", "Ga", "Ga", "Ga", "O", "O", "O", "O", "O", "O", "O", "O", "O", "Ga", "Ga", "Ga", "Ga", "Ga", "Ga", "O", "O", "O", "O", "O", "O", "O", "O", "O", "Ga", "Ga", "Ga", "Ga", "Ga", "Ga", "O", "O", "O", "O", "O", "O", "O", "O", "O", "Ga", "Ga", "Ga", "Ga", "Ga", "Ga", "O", "O", "O", "O", "O", "O", "O", "O", "O", "Ga", "Ga", "Ga", "Ga", "Ga", "Ga", "O", "O", "O", "O", "O", "O", "O", "O", "O", "Ga", "Ga", "Ga", "Ga", "Ga", "Ga", "O", "O", "O", "O", "O", "O", "O", "O", "O", "Ga", "Ga", "Ga", "Ga", "Ga", "Ga", "O", "O", "O", "O", "O", "O", "O", "O", "O", "Ga", "Ga", "Ga", "Ga", "Ga", "Ga", "O", "O", "O", "O", "O", "O", "O", "O", "O", "Bi", "Bi", "Bi", "Bi", "Bi", "Bi", "Bi", "Bi", "Bi", "Bi", "Bi", "Bi", "Bi", "Bi", "Bi", "Bi", "Bi", "Bi", "Bi", "Bi", "Bi", "Bi", "Bi"], "cartesian_positions_angstrom": [[-4.36, -3.233, -16.137], [-0.616, 3.242, -16.133], [-0.633, -1.095, -16.167], [-4.342, 1.115, -16.157], [-4.987, -0.009, -12.225], [-2.49, 4.317, -12.233], [-7.471, -4.311, -12.226], [-4.132, 1.576, -11.221], [-1.638, 5.894, -11.216], [-6.534, 2.788, -11.216], [-1.791, -0.052, -11.216], [-1.55, 2.787, -11.219], [-6.78, -0.053, -11.212], [-6.619, -2.733, -11.212], [-4.284, 4.264, -11.219], [-4.038, -1.531, -11.212], [-2.493, 1.438, -10.262], [0.0, 5.755, -10.258], [-4.981, -2.88, -10.257], [-4.984, 2.876, -9.94], [-2.49, 7.194, -9.936], [-7.475, -1.439, -9.934], [-5.939, 1.459, -8.964], [-3.243, 0.098, -8.965], [-0.956, 1.457, -8.966], [-3.276, 2.759, -8.969], [-0.783, 7.075, -8.964], [-5.734, 4.414, -8.966], [-0.751, 4.414, -8.964], [-3.447, 5.774, -8.963], [-5.767, -1.558, -8.962], [-7.475, -4.317, -8.148], [-4.984, -0.0, -8.148], [-2.492, 4.315, -8.148], [-2.492, 1.437, -7.517], [-7.476, 1.438, -7.514], [-4.984, 5.756, -7.514], [-1.509, 0.003, -6.72], [-1.739, 3.006, -6.721], [-4.002, 4.318, -6.72], [-4.23, -1.309, -6.719], [-6.495, 0.002, -6.719], [-4.227, 1.307, -6.72], [-6.723, 3.007, -6.72], [-1.735, 5.622, -6.719], [-6.719, -3.011, -6.719], [-0.0, 2.877, -5.902], [-2.491, -1.439, -5.902], [-4.984, 2.877, -5.902], [-4.984, -0.0, -5.301], [-7.476, -4.317, -5.3], [-2.492, 4.316, -5.301], [-3.247, -0.128, -4.483], [-0.757, 1.568, -4.483], [-3.471, 2.876, -4.483], [-5.74, 4.189, -4.483], [-3.249, 5.885, -4.483], [-5.963, -1.44, -4.483], [-0.756, 4.188, -4.483], [-5.741, 1.568, -4.483], [-0.979, 7.192, -4.483], [-2.492, 1.439, -3.657], [-4.984, -2.878, -3.657], [0.0, 5.755, -3.657], [0.0, 2.878, -3.064], [-2.492, -1.439, -3.064], [-4.984, 2.878, -3.064], [-6.72, 0.128, -2.24], [-1.736, 2.75, -2.24], [-6.498, -2.878, -2.24], [-1.736, 0.128, -2.24], [-4.228, -1.567, -2.24], [-1.513, 5.755, -2.24], [-4.228, 4.445, -2.24], [-6.72, 2.75, -2.24], [-4.005, 1.439, -2.24], [-4.984, 0.0, -1.417], [-7.476, -4.316, -1.417], [-2.492, 4.316, -1.417], [-2.492, 1.439, -0.823], [-4.984, 5.755, -0.823], [-7.476, 1.439, -0.823], [-0.757, 1.311, 0.0], [-5.741, -1.311, 0.0], [-0.979, 4.316, 0.0], [-3.249, 5.627, 0.0], [-0.757, 7.322, 0.0], [-3.471, 0.0, 0.0], [-5.741, 1.311, 0.0], [-3.249, 3.006, 0.0], [-5.963, 4.316, 0.0], [0.0, 2.878, 0.823], [-2.492, -1.439, 0.823], [-4.984, 2.878, 0.823], [-4.984, 0.0, 1.417], [-7.476, -4.316, 1.417], [-2.492, 4.316, 1.417], [-4.228, 1.567, 2.24], [-6.72, -0.128, 2.24], [-4.005, -1.439, 2.24], [-6.72, -2.75, 2.24], [-1.736, -0.128, 2.24], [-6.498, 2.878, 2.24], [-1.736, 5.884, 2.24], [-4.228, 4.188, 2.24], [-1.513, 2.878, 2.24], [-2.492, 1.439, 3.064], [-4.984, -2.878, 3.064], [0.0, 5.755, 3.064], [0.0, 2.878, 3.657], [-2.492, -1.439, 3.657], [-4.984, 2.878, 3.657], [-5.742, -1.568, 4.484], [-3.248, 0.128, 4.483], [-5.963, 1.44, 4.483], [-0.758, 7.065, 4.483], [-5.74, 4.445, 4.483], [-0.979, 1.44, 4.482], [-3.25, 2.748, 4.484], [-0.756, 4.445, 4.483], [-3.471, 5.757, 4.483], [-4.984, 0.0, 5.3], [-7.476, -4.316, 5.301], [-2.493, 4.316, 5.301], [-2.492, 1.438, 5.902], [-4.984, -2.877, 5.902], [0.0, 5.756, 5.902], [-1.736, 3.009, 6.718], [-6.719, 3.01, 6.72], [-1.51, -0.002, 6.719], [-4.227, -1.306, 6.719], [-1.739, 5.627, 6.718], [-4.003, 4.315, 6.721], [-6.723, -3.006, 6.719], [-4.232, 1.31, 6.719], [-6.495, -0.002, 6.719], [-0.002, 2.879, 7.513], [-2.492, 7.195, 7.515], [-4.984, 2.878, 7.516], [0.001, 8.634, 8.147], [-2.493, 4.318, 8.146], [-4.985, 0.001, 8.147], [-5.735, 4.221, 8.966], [-0.752, 4.22, 8.96], [-0.786, 1.557, 8.962], [-0.957, 7.178, 8.964], [-5.94, -1.457, 8.965], [-5.769, 1.559, 8.965], [-3.277, 5.875, 8.966], [-3.244, -0.098, 8.966], [-3.449, 2.86, 8.965], [-4.983, -2.875, 9.939], [-0.001, 5.758, 9.932], [-2.493, 1.439, 9.936], [-7.478, -1.44, 10.254], [-4.984, 2.88, 10.26], [-2.494, -1.435, 10.261], [-1.639, 2.734, 11.211], [-1.549, 5.849, 11.212], [-4.044, 1.529, 11.215], [-6.787, 0.052, 11.208], [-4.285, 4.37, 11.218], [-6.535, -2.787, 11.214], [-4.13, -1.577, 11.226], [-6.623, 2.737, 11.216], [-1.792, 0.053, 11.216], [-2.484, 4.317, 12.221], [-4.996, 0.004, 12.224], [-7.475, 4.317, 12.229], [-3.741, -0.081, 16.091], [-7.506, -2.234, 16.081], [-7.504, 2.084, 16.086], [-3.796, 4.237, 16.104], [-6.247, -0.075, 17.777], [-2.514, 2.089, 17.796], [-6.281, 4.245, 17.809], [-2.515, 6.388, 17.797], [-1.255, -0.027, 20.7], [-4.988, -2.183, 20.696], [-1.246, 4.292, 20.704], [-4.987, 2.13, 20.699], [-7.478, -2.189, 22.399], [-3.745, -0.027, 22.402], [-7.478, 2.136, 22.401], [-3.742, 4.291, 22.396], [-2.442, 6.528, 25.345], [-6.188, 4.374, 25.373], [-2.468, 2.182, 25.344], [-6.201, 0.061, 25.344]]}}, {"contact_face": "(01-12)", "contact_strains_percent": [1.8, -4.7], "area_angstrom2": 43.0, "formula": "Bi23Ga32O54", "electron_barrier_eV": 2.87, "hole_barrier_eV": 1.75, "interface_energy_J_per_m2": 0.29, "k_mesh": [6, 4, 1], "largest_force_eV_per_angstrom": 0.048, "relaxation_settled": true, "thickest_mixed_layer_angstrom": 0.0, "contact_atoms": 23, "contact_atoms_over_3.6_angstrom_from_the_semiconductors": 19, "structure_from_the_learned_potential": {"lattice_angstrom": [[4.984, 0.0, 0.0], [0.0, 8.633, 0.0], [1.104, -1.566, 39.94]], "species": ["Bi", "Bi", "Bi", "Bi", "Bi", "Bi", "O", "O", "O", "O", "O", "O", "Ga", "Ga", "Ga", "Ga", "O", "O", "O", "O", "O", "O", "Ga", "Ga", "Ga", "Ga", "O", "O", "O", "O", "O", "O", "Ga", "Ga", "Ga", "Ga", "O", "O", "O", "O", "O", "O", "Ga", "Ga", "Ga", "Ga", "O", "O", "O", "O", "O", "O", "Ga", "Ga", "Ga", "Ga", "O", "O", "O", "O", "O", "O", "Ga", "Ga", "Ga", "Ga", "O", "O", "O", "O", "O", "O", "Ga", "Ga", "Ga", "Ga", "O", "O", "O", "O", "O", "O", "Ga", "Ga", "Ga", "Ga", "O", "O", "O", "O", "O", "O", "Bi", "Bi", "Bi", "Bi", "Bi", "Bi", "Bi", "Bi", "Bi", "Bi", "Bi", "Bi", "Bi", "Bi", "Bi", "Bi", "Bi"], "cartesian_positions_angstrom": [[3.645, 1.951, -13.929], [3.655, 6.259, -13.949], [1.578, 4.111, -13.971], [1.585, -0.214, -13.969], [4.987, 2.877, -10.018], [2.493, 7.198, -10.01], [1.556, 5.674, -8.97], [1.647, 0.135, -8.964], [4.047, 1.359, -8.969], [4.141, 4.447, -8.968], [1.786, 2.823, -8.969], [4.283, 7.139, -8.972], [2.494, 4.315, -8.033], [0.0, 8.634, -8.031], [2.493, 1.44, -7.712], [0.002, 5.754, -7.713], [0.786, 1.318, -6.717], [3.451, 0.02, -6.719], [3.28, 5.636, -6.72], [3.243, 2.976, -6.718], [0.75, 7.293, -6.721], [0.96, 4.336, -6.72], [0.001, 2.878, -5.914], [2.492, 7.194, -5.915], [4.984, 0.0, -5.28], [2.492, 4.317, -5.281], [1.735, 8.5, -4.472], [4.232, 1.569, -4.472], [1.511, 2.882, -4.472], [4.226, 4.183, -4.472], [1.741, 5.885, -4.472], [4.002, 7.197, -4.473], [2.492, 1.439, -3.657], [0.0, 5.755, -3.657], [0.0, 2.878, -3.064], [2.492, 7.194, -3.064], [0.757, 4.445, -2.24], [3.249, 2.75, -2.24], [0.979, 1.439, -2.24], [3.249, 0.128, -2.24], [0.757, 7.066, -2.24], [3.471, 5.755, -2.24], [2.492, 4.316, -1.417], [0.0, 0.0, -1.417], [2.492, 1.439, -0.823], [0.0, 5.755, -0.823], [4.228, 1.311, 0.0], [1.736, 3.006, 0.0], [4.005, 4.316, 0.0], [1.736, 5.627, 0.0], [4.228, 7.322, 0.0], [1.513, 8.633, 0.0], [0.0, 2.878, 0.823], [2.492, 7.194, 0.823], [2.492, 4.316, 1.417], [4.984, 8.633, 1.417], [3.249, 5.884, 2.24], [0.757, 4.188, 2.24], [3.471, 2.878, 2.24], [0.757, 1.567, 2.24], [3.249, 8.505, 2.24], [0.979, 7.194, 2.24], [0.0, 5.755, 3.064], [2.492, 1.439, 3.064], [0.0, 2.878, 3.657], [2.492, 7.194, 3.657], [1.74, 2.746, 4.47], [4.226, 4.451, 4.471], [1.51, 5.753, 4.47], [4.233, 7.065, 4.472], [1.735, 0.134, 4.472], [4.002, 1.435, 4.471], [2.491, 4.316, 5.278], [4.985, 8.633, 5.282], [-0.001, 5.758, 5.917], [2.493, 1.438, 5.917], [3.277, 3.0, 6.713], [0.958, 4.296, 6.714], [0.749, 1.339, 6.718], [3.452, 8.612, 6.721], [3.24, 5.66, 6.719], [0.786, 7.317, 6.722], [4.983, 2.878, 7.707], [2.493, 7.198, 7.716], [2.488, 4.32, 8.027], [0.002, 8.633, 8.036], [4.138, 4.184, 8.952], [4.278, 1.496, 8.963], [1.551, 2.964, 8.967], [1.782, 5.813, 8.967], [1.649, 8.504, 8.974], [4.048, 7.276, 8.976], [4.981, 5.745, 10.014], [2.495, 1.45, 10.014], [0.043, 0.298, 13.142], [2.437, 6.97, 13.127], [1.256, 3.633, 13.452], [0.178, 0.396, 16.27], [0.127, 4.678, 16.149], [2.322, 6.841, 16.261], [2.373, 2.556, 16.146], [2.695, 2.558, 19.526], [2.718, 6.851, 19.556], [4.755, 0.399, 19.576], [4.776, 4.692, 19.54], [5.143, 4.689, 22.836], [5.143, 0.381, 22.861], [2.307, 2.536, 22.824], [2.296, 6.853, 22.841]]}, "structure_relaxed_in_r2scan": {"lattice_angstrom": [[4.984, 0.0, 0.0], [0.0, 8.633, 0.0], [1.126, -1.56, 39.871]], "species": ["Bi", "Bi", "Bi", "Bi", "Bi", "Bi", "O", "O", "O", "O", "O", "O", "Ga", "Ga", "Ga", "Ga", "O", "O", "O", "O", "O", "O", "Ga", "Ga", "Ga", "Ga", "O", "O", "O", "O", "O", "O", "Ga", "Ga", "Ga", "Ga", "O", "O", "O", "O", "O", "O", "Ga", "Ga", "Ga", "Ga", "O", "O", "O", "O", "O", "O", "Ga", "Ga", "Ga", "Ga", "O", "O", "O", "O", "O", "O", "Ga", "Ga", "Ga", "Ga", "O", "O", "O", "O", "O", "O", "Ga", "Ga", "Ga", "Ga", "O", "O", "O", "O", "O", "O", "Ga", "Ga", "Ga", "Ga", "O", "O", "O", "O", "O", "O", "Bi", "Bi", "Bi", "Bi", "Bi", "Bi", "Bi", "Bi", "Bi", "Bi", "Bi", "Bi", "Bi", "Bi", "Bi", "Bi", "Bi"], "cartesian_positions_angstrom": [[3.642, 1.936, -13.93], [3.64, 6.251, -13.969], [1.588, 4.111, -13.942], [1.568, -0.213, -13.946], [4.986, 2.88, -9.996], [2.494, 7.194, -9.988], [1.551, 5.667, -8.97], [1.642, 0.141, -8.97], [4.045, 1.353, -8.975], [4.134, 4.456, -8.974], [1.793, 2.826, -8.974], [4.288, 7.143, -8.971], [2.493, 4.315, -8.021], [0.001, 8.636, -8.021], [2.493, 1.44, -7.701], [0.001, 5.756, -7.699], [0.787, 1.32, -6.72], [3.45, 0.021, -6.722], [3.278, 5.637, -6.722], [3.244, 2.976, -6.722], [0.751, 7.294, -6.721], [0.956, 4.337, -6.721], [0.001, 2.878, -5.909], [2.493, 7.195, -5.91], [4.985, 0.0, -5.276], [2.492, 4.317, -5.277], [1.736, 8.501, -4.475], [4.232, 1.568, -4.475], [1.511, 2.881, -4.475], [4.226, 4.184, -4.475], [1.739, 5.885, -4.475], [4.003, 7.197, -4.475], [2.492, 1.439, -3.657], [0.0, 5.755, -3.657], [0.0, 2.878, -3.064], [2.492, 7.194, -3.064], [0.757, 4.445, -2.24], [3.249, 2.75, -2.24], [0.979, 1.439, -2.24], [3.249, 0.128, -2.24], [0.757, 7.066, -2.24], [3.471, 5.755, -2.24], [2.492, 4.316, -1.417], [0.0, 0.0, -1.417], [2.492, 1.439, -0.823], [0.0, 5.755, -0.823], [4.228, 1.311, 0.0], [1.736, 3.006, 0.0], [4.005, 4.316, 0.0], [1.736, 5.627, 0.0], [4.228, 7.322, 0.0], [1.513, 8.633, 0.0], [0.0, 2.878, 0.823], [2.492, 7.194, 0.823], [2.492, 4.316, 1.417], [4.984, 8.633, 1.417], [3.249, 5.884, 2.24], [0.757, 4.188, 2.24], [3.471, 2.878, 2.24], [0.757, 1.567, 2.24], [3.249, 8.505, 2.24], [0.979, 7.194, 2.24], [0.0, 5.755, 3.064], [2.492, 1.439, 3.064], [0.0, 2.878, 3.657], [2.492, 7.194, 3.657], [1.738, 2.749, 4.476], [4.227, 4.449, 4.476], [1.51, 5.754, 4.477], [4.231, 7.065, 4.478], [1.735, 0.131, 4.477], [4.003, 1.436, 4.477], [2.492, 4.317, 5.277], [4.984, 8.634, 5.279], [-0.001, 5.757, 5.911], [2.493, 1.439, 5.91], [3.276, 2.997, 6.722], [0.955, 4.298, 6.723], [0.752, 1.34, 6.724], [3.449, 8.614, 6.726], [3.243, 5.659, 6.726], [0.785, 7.314, 6.727], [4.983, 2.878, 7.699], [2.493, 7.197, 7.705], [2.489, 4.319, 8.021], [0.002, 8.633, 8.026], [4.129, 4.174, 8.969], [4.288, 1.492, 8.973], [1.548, 2.971, 8.975], [1.792, 5.81, 8.977], [1.642, 8.497, 8.982], [4.044, 7.283, 8.979], [4.98, 5.749, 9.996], [2.496, 1.448, 9.997], [0.03, 0.307, 13.121], [2.446, 6.93, 13.107], [1.231, 3.618, 13.352], [0.191, 0.392, 16.211], [0.138, 4.666, 16.028], [2.309, 6.837, 16.198], [2.357, 2.567, 16.012], [2.703, 2.55, 19.571], [2.701, 6.859, 19.576], [4.766, 0.373, 19.593], [4.768, 4.684, 19.563], [5.152, 4.693, 22.79], [5.155, 0.384, 22.841], [2.314, 2.539, 22.8], [2.31, 6.852, 22.831]]}}], "notes_on_the_results": {"known_limit": "This design's search didn't favour stoichiometric faces.", "notes": ["in cells 1 and 2 the two interfaces together hold much more O than the semiconductor's formula gives, as the search could add and remove atoms; a real contact with less O to draw on could have another barrier", "the chemical potentials given are in the middle of the range that the two crystals allow; the search could add or remove atoms at those, as if from a reservoir, and the interface energy includes what that gained; had the two crystals been their only source, with pure elements left over, the same cells would give about 2.1 J/m², or less if those elements reacted in turn"]}, "run_times": ["structure search with the learned potential PET-MAD, 2 runs (109 to 189 atoms): 604 to 651 s each on 16 vCPUs (AMD EPYC).", "r²SCAN relaxation in our DFT code, 2 runs (109 to 189 atoms): 138 to 183 s each on 16 vCPUs (AMD EPYC).", "r²SCAN single point in our DFT code (189 atoms): 1,979 s on 16 vCPUs (Intel Xeon).", "r²SCAN single point in our DFT code (109 atoms): 127 s on 16 vCPUs (AMD EPYC)."]}